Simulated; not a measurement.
{"formula": "CaMgSnO4", "space_group": "Imma", "property": "electric field gradients and quadrupole couplings", "method": {"name": "r²SCAN", "program": "dft", "known_error": "In our tests on 74 crystals, 83 quadrupole couplings of various elements lay typically 10% from the measured ones, and within 25% four times in five, though small ones can be far off."}, "notes": ["The gradients are for atoms at rest. Vzz is the tensor's principal value of largest size. A coupling is the size of eQVzz/h, for the isotope's tabulated quadrupole moment Q (Stone, IAEA, INDC(NDS)-0833, 2021). A site's number counts its element's sites in the structure's order.", "Spin–orbit coupling is left out, which can move the gradients at and beside Sn. In our tests it moved some heavy elements' by next to nothing, and Bi's in Bi₂Se₃ by over half.", "The remaining notes are on the crystal's structure and ground state.", "The gap in r²SCAN is typically 20 to 30% too narrow, by our tests."], "caution": "Some of these results are doubtful; see the notes after them.", "structure": {"cell": {"a": 6.365, "b": 6.393, "c": 9.001}, "sites": [["Ca", "4e", 0, 0.25, 0.6356], ["Mg", "4c", 0.25, 0.25, 0.25], ["Sn", "4a", 0, 0, 0], ["O", "8h", 0, 0.0309, 0.2253], ["O", "8i", 0.2171, 0.25, 0.0088]], "relaxed_in": "r²SCAN", "starting_structure": "a calculated one from the Alexandria database"}, "values": {"sites": {"Ca": {"Vzz_1e21_V_per_m2": 0.29, "asymmetry": 0.46, "isotope": "43Ca", "quadrupole_coupling_size_MHz": 0.284, "highest_NQR_line_MHz": 0.059}, "Mg": {"Vzz_1e21_V_per_m2": -1.32, "asymmetry": 0.95, "Vzz_axis": "at 44° to its shortest bond (to O)", "isotope": "25Mg", "quadrupole_coupling_size_MHz": 6.33, "highest_NQR_line_MHz": 1.69}, "Sn": {"Vzz_1e21_V_per_m2": -12.5, "asymmetry": 0.64}, "O1": {"Vzz_1e21_V_per_m2": 6.89, "asymmetry": 0.49, "isotope": "17O", "quadrupole_coupling_size_MHz": 4.26, "highest_NQR_line_MHz": 1.23}, "O2": {"Vzz_1e21_V_per_m2": -5.87, "asymmetry": 0.83, "isotope": "17O", "quadrupole_coupling_size_MHz": 3.63, "highest_NQR_line_MHz": 0.987}}}, "ground_state": {"method": "r²SCAN", "program": "dft", "energy_above_hull_meV_per_atom": 68, "magnetic_order": "none"}, "notes_on_the_results": {"notes": ["Where the asymmetry is near 1, Vzz's sign and axis say little."]}, "run_times": {"this_property": ["r²SCAN single point with electric field gradients (14 atoms, 192 k-points): 10 s on 4 vCPUs (AMD EPYC)."]}}